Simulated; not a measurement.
{"series": "A molecule breaks one of a surface atom's bonds (the etchant: HF; the proton's relay: none; the surface: Si(100)-(2×1), with one F on each dimer atom; the site: 1; the bond: to *O (a back bond); the atom's end groups: F; the atom's bonds to the solid: 3)", "what_changes": "the O atoms in its back bonds", "about": "These values are gathered from the members' own records, and the series may have further members that aren't given here. A pair of members is compared in the methods that have both. The methods disagree on it if two put it in opposite orders, each by more than any stated margin, and it's otherwise too close to tell if one is within that margin. Signs are counted likewise. A percentage is null where the mean size is within the margin. Agreement between methods doesn't show that they're right.", "quantities": [{"quantity": "the barrier from the lowest earlier minimum on the surface to the saddle, in eV", "methods_and_checks": ["Plane-wave PAW DFT on slabs in VASP 6.6.1, with no zero-point terms. A learned potential proposed the structures, r²SCAN+rVV10 converged them, and any other method is a single point on those. Where 17 saddles from the same search were set against experiments, mostly for small molecules on silicon and metals, r²SCAN+rVV10's energy from the gas was off by 0.38 eV on average (70% of their mean size), and too low in 16. Against seven measured activation energies of eliminations from silanes, halodisilanes and germanes in the gas, r²SCAN+rVV10 with zero-point terms was off by 0.18 eV on average (8%), and missed our mark on the changes between like reactions (0.28 eV off, or about 100% of their mean size). On those molecules ωB97M-V (7%) and CCSD(T) (5%) met our marks. The highest step of one atom's removal didn't predict the measured activation energies of eight whole etches of Si and SiO₂, and missed our mark. Three of those, all by halogens or their atoms, had a stage for which no path to a stable product was found, and the other five were off by 0.8 eV on average (about 80%). These checks, and any counts of repeated searches, are from calculations in our DFT code, another code. The quickest 26 of 28 steps that were searched afresh in both codes had the same sort of outcome, though in one a search found only a part of the path. Their r²SCAN+rVV10 barriers and other energies differed by a mean 0.018 eV (under 2%), and by at most 0.05 eV but for two reaction energies (0.13 and 0.28 eV), whose searches probably found different products. The other 2 weren't compared. RPBE has no dispersion term, so can put a state that dispersion binds, as it does a large adsorbed molecule, far too high. The methods' agreement is therefore also counted without it. A value “on a cluster” is a hybrid's on the slab, corrected to the named method on a cluster that is cut from it, and so isn't independent of that hybrid's."], "members": [{"member": "1", "note": "The bond may stay as a dative one, so this is an addition across it.", "r²SCAN+rVV10": 1.13, "CCSD(T) on a cluster": 1.35, "HSE06-D3(BJ)": 1.21, "rev-vdW-DF2": 1.05, "RPBE": 1.13, "ωB97M-V on a cluster": 1.23}, {"member": "2", "r²SCAN+rVV10": 0.83, "CCSD(T) on a cluster": 1.02, "HSE06-D3(BJ)": 0.91, "rev-vdW-DF2": 0.74, "RPBE": 0.85, "ωB97M-V on a cluster": 0.9}], "agreement": {"margin": 0.03, "all methods but CCSD(T) on a cluster and RPBE and ωB97M-V on a cluster": {"on_each_member's_sign": {"agree": 2, "disagree": 0}, "on_each_pair's_order": {"agree": 1, "disagree": 0}}, "all methods": {"on_each_member's_sign": {"agree": 2, "disagree": 0}, "on_each_pair's_order": {"agree": 1, "disagree": 0}}, "HSE06-D3(BJ) against r²SCAN+rVV10": {"on_each_member's_sign": {"agree": 2, "disagree": 0}, "on_each_pair's_order": {"agree": 1, "disagree": 0}, "mean_difference": 0.08, "mean_absolute_difference_as_percent_of_the_mean_size": 8.2, "mean_absolute_difference_in_changes_between_members_as_percent_of_their_mean_size": 0.0}, "rev-vdW-DF2 against r²SCAN+rVV10": {"on_each_member's_sign": {"agree": 2, "disagree": 0}, "on_each_pair's_order": {"agree": 1, "disagree": 0}, "mean_difference": -0.085, "mean_absolute_difference_as_percent_of_the_mean_size": 8.7, "mean_absolute_difference_in_changes_between_members_as_percent_of_their_mean_size": 3.3}, "CCSD(T) on a cluster against r²SCAN+rVV10": {"on_each_member's_sign": {"agree": 2, "disagree": 0}, "on_each_pair's_order": {"agree": 1, "disagree": 0}, "mean_difference": 0.205, "mean_absolute_difference_as_percent_of_the_mean_size": 20.9, "mean_absolute_difference_in_changes_between_members_as_percent_of_their_mean_size": 10.0}, "RPBE against r²SCAN+rVV10": {"on_each_member's_sign": {"agree": 2, "disagree": 0}, "on_each_pair's_order": {"agree": 1, "disagree": 0}, "mean_difference": 0.01, "mean_absolute_difference_as_percent_of_the_mean_size": 1.0, "mean_absolute_difference_in_changes_between_members_as_percent_of_their_mean_size": 6.7}, "ωB97M-V on a cluster against r²SCAN+rVV10": {"on_each_member's_sign": {"agree": 2, "disagree": 0}, "on_each_pair's_order": {"agree": 1, "disagree": 0}, "mean_difference": 0.085, "mean_absolute_difference_as_percent_of_the_mean_size": 8.7, "mean_absolute_difference_in_changes_between_members_as_percent_of_their_mean_size": 10.0}}}, {"quantity": "the largest rise on the whole way from the reactants to the products, any desorption included, in eV", "methods_and_checks": ["Plane-wave PAW DFT on slabs in VASP 6.6.1, with no zero-point terms. A learned potential proposed the structures, r²SCAN+rVV10 converged them, and any other method is a single point on those. Where 17 saddles from the same search were set against experiments, mostly for small molecules on silicon and metals, r²SCAN+rVV10's energy from the gas was off by 0.38 eV on average (70% of their mean size), and too low in 16. Against seven measured activation energies of eliminations from silanes, halodisilanes and germanes in the gas, r²SCAN+rVV10 with zero-point terms was off by 0.18 eV on average (8%), and missed our mark on the changes between like reactions (0.28 eV off, or about 100% of their mean size). On those molecules ωB97M-V (7%) and CCSD(T) (5%) met our marks. The highest step of one atom's removal didn't predict the measured activation energies of eight whole etches of Si and SiO₂, and missed our mark. Three of those, all by halogens or their atoms, had a stage for which no path to a stable product was found, and the other five were off by 0.8 eV on average (about 80%). These checks, and any counts of repeated searches, are from calculations in our DFT code, another code. The quickest 26 of 28 steps that were searched afresh in both codes had the same sort of outcome, though in one a search found only a part of the path. Their r²SCAN+rVV10 barriers and other energies differed by a mean 0.018 eV (under 2%), and by at most 0.05 eV but for two reaction energies (0.13 and 0.28 eV), whose searches probably found different products. The other 2 weren't compared. RPBE has no dispersion term, so can put a state that dispersion binds, as it does a large adsorbed molecule, far too high. The methods' agreement is therefore also counted without it. A value “on a cluster” is a hybrid's on the slab, corrected to the named method on a cluster that is cut from it, and so isn't independent of that hybrid's."], "members": [{"member": "1", "note": "The bond may stay as a dative one, so this is an addition across it.", "r²SCAN+rVV10": 1.13, "CCSD(T) on a cluster": 1.35, "HSE06-D3(BJ)": 1.21, "rev-vdW-DF2": 1.05, "RPBE": 1.13, "ωB97M-V on a cluster": 1.23}, {"member": "2", "r²SCAN+rVV10": 0.83, "CCSD(T) on a cluster": 1.02, "HSE06-D3(BJ)": 0.91, "rev-vdW-DF2": 0.74, "RPBE": 0.93, "ωB97M-V on a cluster": 0.9}], "agreement": {"margin": 0.03, "all methods but CCSD(T) on a cluster and RPBE and ωB97M-V on a cluster": {"on_each_member's_sign": {"agree": 2, "disagree": 0}, "on_each_pair's_order": {"agree": 1, "disagree": 0}}, "all methods": {"on_each_member's_sign": {"agree": 2, "disagree": 0}, "on_each_pair's_order": {"agree": 1, "disagree": 0}}, "HSE06-D3(BJ) against r²SCAN+rVV10": {"on_each_member's_sign": {"agree": 2, "disagree": 0}, "on_each_pair's_order": {"agree": 1, "disagree": 0}, "mean_difference": 0.08, "mean_absolute_difference_as_percent_of_the_mean_size": 8.2, "mean_absolute_difference_in_changes_between_members_as_percent_of_their_mean_size": 0.0}, "rev-vdW-DF2 against r²SCAN+rVV10": {"on_each_member's_sign": {"agree": 2, "disagree": 0}, "on_each_pair's_order": {"agree": 1, "disagree": 0}, "mean_difference": -0.085, "mean_absolute_difference_as_percent_of_the_mean_size": 8.7, "mean_absolute_difference_in_changes_between_members_as_percent_of_their_mean_size": 3.3}, "CCSD(T) on a cluster against r²SCAN+rVV10": {"on_each_member's_sign": {"agree": 2, "disagree": 0}, "on_each_pair's_order": {"agree": 1, "disagree": 0}, "mean_difference": 0.205, "mean_absolute_difference_as_percent_of_the_mean_size": 20.9, "mean_absolute_difference_in_changes_between_members_as_percent_of_their_mean_size": 10.0}, "RPBE against r²SCAN+rVV10": {"on_each_member's_sign": {"agree": 2, "disagree": 0}, "on_each_pair's_order": {"agree": 1, "disagree": 0}, "mean_difference": 0.05, "mean_absolute_difference_as_percent_of_the_mean_size": 5.1, "mean_absolute_difference_in_changes_between_members_as_percent_of_their_mean_size": 33.3}, "ωB97M-V on a cluster against r²SCAN+rVV10": {"on_each_member's_sign": {"agree": 2, "disagree": 0}, "on_each_pair's_order": {"agree": 1, "disagree": 0}, "mean_difference": 0.085, "mean_absolute_difference_as_percent_of_the_mean_size": 8.7, "mean_absolute_difference_in_changes_between_members_as_percent_of_their_mean_size": 10.0}}}, {"quantity": "the saddle's energy from the gas, in eV", "methods_and_checks": ["Plane-wave PAW DFT on slabs in VASP 6.6.1, with no zero-point terms. A learned potential proposed the structures, r²SCAN+rVV10 converged them, and any other method is a single point on those. Where 17 saddles from the same search were set against experiments, mostly for small molecules on silicon and metals, r²SCAN+rVV10's energy from the gas was off by 0.38 eV on average (70% of their mean size), and too low in 16. Against seven measured activation energies of eliminations from silanes, halodisilanes and germanes in the gas, r²SCAN+rVV10 with zero-point terms was off by 0.18 eV on average (8%), and missed our mark on the changes between like reactions (0.28 eV off, or about 100% of their mean size). On those molecules ωB97M-V (7%) and CCSD(T) (5%) met our marks. The highest step of one atom's removal didn't predict the measured activation energies of eight whole etches of Si and SiO₂, and missed our mark. Three of those, all by halogens or their atoms, had a stage for which no path to a stable product was found, and the other five were off by 0.8 eV on average (about 80%). These checks, and any counts of repeated searches, are from calculations in our DFT code, another code. The quickest 26 of 28 steps that were searched afresh in both codes had the same sort of outcome, though in one a search found only a part of the path. Their r²SCAN+rVV10 barriers and other energies differed by a mean 0.018 eV (under 2%), and by at most 0.05 eV but for two reaction energies (0.13 and 0.28 eV), whose searches probably found different products. The other 2 weren't compared. RPBE has no dispersion term, so can put a state that dispersion binds, as it does a large adsorbed molecule, far too high. The methods' agreement is therefore also counted without it. A value “on a cluster” is a hybrid's on the slab, corrected to the named method on a cluster that is cut from it, and so isn't independent of that hybrid's."], "members": [{"member": "1", "note": "The bond may stay as a dative one, so this is an addition across it.", "r²SCAN+rVV10": 0.69, "CCSD(T) on a cluster": 1.01, "HSE06-D3(BJ)": 0.87, "rev-vdW-DF2": 0.68, "RPBE": 1.12, "ωB97M-V on a cluster": 0.87}, {"member": "2", "r²SCAN+rVV10": 0.47, "CCSD(T) on a cluster": 0.79, "HSE06-D3(BJ)": 0.66, "rev-vdW-DF2": 0.44, "RPBE": 0.93, "ωB97M-V on a cluster": 0.64}], "agreement": {"margin": 0.03, "all methods but CCSD(T) on a cluster and RPBE and ωB97M-V on a cluster": {"on_each_member's_sign": {"agree": 2, "disagree": 0}, "on_each_pair's_order": {"agree": 1, "disagree": 0}}, "all methods": {"on_each_member's_sign": {"agree": 2, "disagree": 0}, "on_each_pair's_order": {"agree": 1, "disagree": 0}}, "HSE06-D3(BJ) against r²SCAN+rVV10": {"on_each_member's_sign": {"agree": 2, "disagree": 0}, "on_each_pair's_order": {"agree": 1, "disagree": 0}, "mean_difference": 0.185, "mean_absolute_difference_as_percent_of_the_mean_size": 31.9, "mean_absolute_difference_in_changes_between_members_as_percent_of_their_mean_size": 4.5}, "rev-vdW-DF2 against r²SCAN+rVV10": {"on_each_member's_sign": {"agree": 2, "disagree": 0}, "on_each_pair's_order": {"agree": 1, "disagree": 0}, "mean_difference": -0.02, "mean_absolute_difference_as_percent_of_the_mean_size": 3.4, "mean_absolute_difference_in_changes_between_members_as_percent_of_their_mean_size": 9.1}, "CCSD(T) on a cluster against r²SCAN+rVV10": {"on_each_member's_sign": {"agree": 2, "disagree": 0}, "on_each_pair's_order": {"agree": 1, "disagree": 0}, "mean_difference": 0.32, "mean_absolute_difference_as_percent_of_the_mean_size": 55.2, "mean_absolute_difference_in_changes_between_members_as_percent_of_their_mean_size": 0.0}, "RPBE against r²SCAN+rVV10": {"on_each_member's_sign": {"agree": 2, "disagree": 0}, "on_each_pair's_order": {"agree": 1, "disagree": 0}, "mean_difference": 0.445, "mean_absolute_difference_as_percent_of_the_mean_size": 76.7, "mean_absolute_difference_in_changes_between_members_as_percent_of_their_mean_size": 13.6}, "ωB97M-V on a cluster against r²SCAN+rVV10": {"on_each_member's_sign": {"agree": 2, "disagree": 0}, "on_each_pair's_order": {"agree": 1, "disagree": 0}, "mean_difference": 0.175, "mean_absolute_difference_as_percent_of_the_mean_size": 30.2, "mean_absolute_difference_in_changes_between_members_as_percent_of_their_mean_size": 4.5}}}, {"quantity": "the adsorption energy, in eV", "methods_and_checks": ["Plane-wave PAW DFT on slabs in VASP 6.6.1, with no zero-point terms. A learned potential proposed the structures, r²SCAN+rVV10 converged them, and any other method is a single point on those. Where 17 saddles from the same search were set against experiments, mostly for small molecules on silicon and metals, r²SCAN+rVV10's energy from the gas was off by 0.38 eV on average (70% of their mean size), and too low in 16. Against seven measured activation energies of eliminations from silanes, halodisilanes and germanes in the gas, r²SCAN+rVV10 with zero-point terms was off by 0.18 eV on average (8%), and missed our mark on the changes between like reactions (0.28 eV off, or about 100% of their mean size). On those molecules ωB97M-V (7%) and CCSD(T) (5%) met our marks. The highest step of one atom's removal didn't predict the measured activation energies of eight whole etches of Si and SiO₂, and missed our mark. Three of those, all by halogens or their atoms, had a stage for which no path to a stable product was found, and the other five were off by 0.8 eV on average (about 80%). These checks, and any counts of repeated searches, are from calculations in our DFT code, another code. The quickest 26 of 28 steps that were searched afresh in both codes had the same sort of outcome, though in one a search found only a part of the path. Their r²SCAN+rVV10 barriers and other energies differed by a mean 0.018 eV (under 2%), and by at most 0.05 eV but for two reaction energies (0.13 and 0.28 eV), whose searches probably found different products. The other 2 weren't compared. RPBE has no dispersion term, so can put a state that dispersion binds, as it does a large adsorbed molecule, far too high. The methods' agreement is therefore also counted without it. A value “on a cluster” is a hybrid's on the slab, corrected to the named method on a cluster that is cut from it, and so isn't independent of that hybrid's."], "members": [{"member": "1", "note": "The bond may stay as a dative one, so this is an addition across it.", "r²SCAN+rVV10": -0.44, "CCSD(T) on a cluster": -0.34, "HSE06-D3(BJ)": -0.34, "rev-vdW-DF2": -0.37, "RPBE": -0.01, "ωB97M-V on a cluster": -0.36}, {"member": "2", "r²SCAN+rVV10": -0.37, "CCSD(T) on a cluster": -0.23, "HSE06-D3(BJ)": -0.26, "rev-vdW-DF2": -0.3, "RPBE": 0.09, "ωB97M-V on a cluster": -0.26}], "agreement": {"margin": 0.03, "all methods but CCSD(T) on a cluster and RPBE and ωB97M-V on a cluster": {"on_each_member's_sign": {"agree": 2, "disagree": 0}, "on_each_pair's_order": {"agree": 1, "disagree": 0}}, "all methods": {"on_each_member's_sign": {"agree": 0, "disagree": 1, "too_close_to_tell": 1}, "on_each_pair's_order": {"agree": 1, "disagree": 0}}, "HSE06-D3(BJ) against r²SCAN+rVV10": {"on_each_member's_sign": {"agree": 2, "disagree": 0}, "on_each_pair's_order": {"agree": 1, "disagree": 0}, "mean_difference": 0.105, "mean_absolute_difference_as_percent_of_the_mean_size": 25.9, "mean_absolute_difference_in_changes_between_members_as_percent_of_their_mean_size": 14.3}, "rev-vdW-DF2 against r²SCAN+rVV10": {"on_each_member's_sign": {"agree": 2, "disagree": 0}, "on_each_pair's_order": {"agree": 1, "disagree": 0}, "mean_difference": 0.07, "mean_absolute_difference_as_percent_of_the_mean_size": 17.3, "mean_absolute_difference_in_changes_between_members_as_percent_of_their_mean_size": 0.0}, "CCSD(T) on a cluster against r²SCAN+rVV10": {"on_each_member's_sign": {"agree": 2, "disagree": 0}, "on_each_pair's_order": {"agree": 1, "disagree": 0}, "mean_difference": 0.12, "mean_absolute_difference_as_percent_of_the_mean_size": 29.6, "mean_absolute_difference_in_changes_between_members_as_percent_of_their_mean_size": 57.1}, "RPBE against r²SCAN+rVV10": {"on_each_member's_sign": {"agree": 0, "disagree": 1, "too_close_to_tell": 1}, "on_each_pair's_order": {"agree": 1, "disagree": 0}, "mean_difference": 0.445, "mean_absolute_difference_as_percent_of_the_mean_size": 109.9, "mean_absolute_difference_in_changes_between_members_as_percent_of_their_mean_size": 42.9}, "ωB97M-V on a cluster against r²SCAN+rVV10": {"on_each_member's_sign": {"agree": 2, "disagree": 0}, "on_each_pair's_order": {"agree": 1, "disagree": 0}, "mean_difference": 0.095, "mean_absolute_difference_as_percent_of_the_mean_size": 23.5, "mean_absolute_difference_in_changes_between_members_as_percent_of_their_mean_size": 42.9}}}, {"quantity": "the reaction energy, in eV", "methods_and_checks": ["Plane-wave PAW DFT on slabs in VASP 6.6.1, with no zero-point terms. A learned potential proposed the structures, r²SCAN+rVV10 converged them, and any other method is a single point on those. Where 17 saddles from the same search were set against experiments, mostly for small molecules on silicon and metals, r²SCAN+rVV10's energy from the gas was off by 0.38 eV on average (70% of their mean size), and too low in 16. Against seven measured activation energies of eliminations from silanes, halodisilanes and germanes in the gas, r²SCAN+rVV10 with zero-point terms was off by 0.18 eV on average (8%), and missed our mark on the changes between like reactions (0.28 eV off, or about 100% of their mean size). On those molecules ωB97M-V (7%) and CCSD(T) (5%) met our marks. The highest step of one atom's removal didn't predict the measured activation energies of eight whole etches of Si and SiO₂, and missed our mark. Three of those, all by halogens or their atoms, had a stage for which no path to a stable product was found, and the other five were off by 0.8 eV on average (about 80%). These checks, and any counts of repeated searches, are from calculations in our DFT code, another code. The quickest 26 of 28 steps that were searched afresh in both codes had the same sort of outcome, though in one a search found only a part of the path. Their r²SCAN+rVV10 barriers and other energies differed by a mean 0.018 eV (under 2%), and by at most 0.05 eV but for two reaction energies (0.13 and 0.28 eV), whose searches probably found different products. The other 2 weren't compared. RPBE has no dispersion term, so can put a state that dispersion binds, as it does a large adsorbed molecule, far too high. The methods' agreement is therefore also counted without it. A value “on a cluster” is a hybrid's on the slab, corrected to the named method on a cluster that is cut from it, and so isn't independent of that hybrid's."], "members": [{"member": "1", "note": "The bond may stay as a dative one, so this is an addition across it. It's to the lowest product found. The path's own is +0.23 eV in r²SCAN+rVV10.", "r²SCAN+rVV10": -0.02, "HSE06-D3(BJ)": 0.14, "rev-vdW-DF2": 0.03, "RPBE": 0.5}, {"member": "2", "r²SCAN+rVV10": -0.62, "CCSD(T) on a cluster": -0.39, "HSE06-D3(BJ)": -0.41, "rev-vdW-DF2": -0.59, "RPBE": -0.22, "ωB97M-V on a cluster": -0.46}], "agreement": {"margin": 0.03, "all methods but RPBE and CCSD(T) on a cluster and ωB97M-V on a cluster": {"on_each_member's_sign": {"agree": 1, "disagree": 0, "too_close_to_tell": 1}, "on_each_pair's_order": {"agree": 1, "disagree": 0}}, "all methods": {"on_each_member's_sign": {"agree": 1, "disagree": 0, "too_close_to_tell": 1}, "on_each_pair's_order": {"agree": 1, "disagree": 0}}, "HSE06-D3(BJ) against r²SCAN+rVV10": {"on_each_member's_sign": {"agree": 1, "disagree": 0, "too_close_to_tell": 1}, "on_each_pair's_order": {"agree": 1, "disagree": 0}, "mean_difference": 0.185, "mean_absolute_difference_as_percent_of_the_mean_size": 57.8, "mean_absolute_difference_in_changes_between_members_as_percent_of_their_mean_size": 8.3}, "rev-vdW-DF2 against r²SCAN+rVV10": {"on_each_member's_sign": {"agree": 1, "disagree": 0, "too_close_to_tell": 1}, "on_each_pair's_order": {"agree": 1, "disagree": 0}, "mean_difference": 0.04, "mean_absolute_difference_as_percent_of_the_mean_size": 12.5, "mean_absolute_difference_in_changes_between_members_as_percent_of_their_mean_size": 3.3}, "RPBE against r²SCAN+rVV10": {"on_each_member's_sign": {"agree": 1, "disagree": 0, "too_close_to_tell": 1}, "on_each_pair's_order": {"agree": 1, "disagree": 0}, "mean_difference": 0.46, "mean_absolute_difference_as_percent_of_the_mean_size": 143.8, "mean_absolute_difference_in_changes_between_members_as_percent_of_their_mean_size": 20.0}}}]}